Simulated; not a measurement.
{"formula": "Zr3O3N2", "space_group": "Cm", "property": "point defect", "of": {"defect": "interstitial Zr"}, "method": {"name": "r²SCAN supercell at one k-point, searched from several starting structures in PBEsol, relaxed in VASP, given its energies by single points in our DFT code, corrected for its size, and set against HSE06's band edges", "program": "VASP 6.6.1 for the supercells' structures, with our DFT code for their energies, our DFT code for the band edges and the permittivity, and pydefect 0.10.1 for the correction", "known_error": "This sort of defect wasn't checked systematically, but donors' levels deeper than 0.1 eV were 0.4 eV from measured ones on average, and anion vacancies' 0.6 eV; formation energies were 0.5 eV off for Schottky and Frenkel pairs, nearly all in halides, and a like calculation of neutral oxygen vacancies was 0.8 eV off. All those tests but the oxygen vacancies' had VASP's energies for the supercells, and not our DFT code's. The cells weren't relaxed again in our DFT code, which would usually change the energies only slightly. A capture's relaxation and emission peak are more sensitive to that."}, "notes": ["Charges from +4 to +2 were calculated, in a supercell of 80 atoms whose images lie 10.6 Å apart. There, at one mean-value k-point, away from Γ, VASP relaxed seven defect structures with PBEsol, and then, with r²SCAN, the best at each charge that the defect held. A relaxation stops, often at its first step in the second functional, once it is predicted to gain under 4 meV more in the first or 8 meV in the second, and that gain is counted. One that runs out of steps may have up to 50 meV left. The size correction (after Kumagai and Oba) uses a static permittivity of 13 to 25 by axis.", "Where Zr has a partly filled d or f shell, its levels are less sure, since r²SCAN misplaces such a shell.", "The remaining notes are on the crystal's structure and ground state.", "The gap in r²SCAN is typically 20 to 30% too narrow, by our tests."], "caution": "Some of these results are doubtful; see the notes after them.", "structure": {"cell": {"a": 10.599, "b": 4.053, "c": 10.655, "beta": 90.39}, "sites": [["Zr", "2a", 0, 0, 0], ["Zr", "2a", 0.0025, 0, 0.3707], ["Zr", "2a", 0.0473, 0, 0.6823], ["Zr", "2a", 0.665, 0, 0.1903], ["Zr", "2a", 0.7147, 0, 0.4939], ["Zr", "2a", 0.7173, 0, 0.8711], ["O", "2a", 0.5504, 0, 0.0058], ["O", "2a", 0.6104, 0, 0.6866], ["O", "2a", 0.8093, 0, 0.046], ["O", "2a", 0.8124, 0, 0.3187], ["O", "2a", 0.8975, 0, 0.8155], ["O", "2a", 0.9018, 0, 0.5503], ["N", "2a", 0.0934, 0, 0.1785], ["N", "2a", 0.1531, 0, 0.8607], ["N", "2a", 0.1578, 0, 0.516], ["N", "2a", 0.5596, 0, 0.3595]], "relaxed_in": "r²SCAN", "starting_structure": "a calculated one from the Materials Project"}, "values": {"host_band_gap_eV": 3.88, "stable_charges": [4, 3, 2, 1], "further_charges_may_be_stable": true, "transition_levels": [{"charges": "+4/+3", "above_valence_band_eV": 2.34, "below_conduction_band_eV": 1.54}, {"charges": "+3/+2", "above_valence_band_eV": 2.6, "below_conduction_band_eV": 1.28}, {"charges": "+2/+1", "above_valence_band_eV": null, "below_conduction_band_eV": null}], "formation_energy_with_fermi_level_at_valence_band_top_eV": {"+4": -6.73, "+3": -4.39, "+2": -1.79, "+1": null}, "formation_energy_with_fermi_level_in_mid_gap_eV": 1.03, "growth_for_these_energies": {"favours_the_defect": "most", "chemical_potentials_from_elements_at_0_K_eV": {"Zr": -2.8}, "in_equilibrium_with": ["solid ZrO₂ from the Materials Project", "solid Zr₂ON₂ from the Materials Project", "solid ZrN from our own calculations"]}, "opposite_growth": {"chemical_potentials_from_elements_at_0_K_eV": {"Zr": -2.9}, "in_equilibrium_with": ["N₂ gas at 1000 K and 1 bar", "solid ZrO₂ from the Materials Project", "solid Zr₂ON₂ from the Materials Project"], "adds_to_formation_energy_eV": 0.1}, "unpaired_electrons": {"+4": 0, "+3": 1, "+2": 0}, "capture_of_a_carrier": {"charge_before": 3, "captures": "hole", "zero_phonon_line_eV": 2.34, "relaxation_energy_eV": 0.68, "mean_phonon_energy_meV": 64, "huang_rhys_factor": null, "classical_barrier_to_nonradiative_capture_eV": null, "emission_peak_if_radiative_eV": 1.66, "emission_width_at_300_K_eV": 0.53}}, "ground_state": {"method": "r²SCAN", "program": "our DFT code", "energy_above_hull_meV_per_atom": 3, "magnetic_order": "none"}, "notes_on_the_results": {"notes": ["Aligned by the mean electrostatic potential, HSE06's valence-band top lies 0.50 eV below r²SCAN's, and its conduction-band bottom 0.30 eV above r²SCAN's, whose gap is 3.08 eV with the supercell's settings. Unless it is said below, a deep level stays put while those edges move, so its depth changes by that edge's shift.", "The formation energies and levels are from single points in our DFT code with r²SCAN, at the same k-point, on the structures that VASP relaxed: the perfect cell's and the defect's at charges of +4, +3 and +2. The elements' energies are our DFT code's too, as the chemical potentials are. The structures, the spins, the orbitals that decide which states count, the band masses and the relaxation that follows a capture are VASP's. So are r²SCAN's own gap and band edges above.", "The level (+2/+1) isn't settled: at a charge of +1, its electron might trap itself in so polar a crystal, and no distortion that would trap it was calculated. It isn't known whether the defect can turn negative.", "At a charge of +4, it has 2 N at 2.08 to 2.54 Å and 4 O at 2.13 to 2.21 Å. At a charge of +3, with one unpaired electron and 51% of the atoms' spin on one Zr, it has 2 N at 2.21 to 2.54 Å and 5 O at 2.22 to 2.68 Å. At a charge of +2, it has 5 O at 2.25 to 2.53 Å and 2 N at 2.33 to 2.59 Å.", "These energies put the crystal 3 meV per atom above its competing phases of other formulas, which is within the functional's error, so it is taken as level with them, which narrows the chemical potentials' range or fixes them. From its element at 0 K, whatever else that would form, it costs 2.80 eV less.", "At a charge of +3 the defect can capture a hole from the valence-band top, which frees 2.34 eV. The atoms then move, by 1.8 amu^½ Å in mass-weighted distance, and give 0.68 eV to phonons, so the emission peaks at 1.66 eV. Of that relaxation, 0.28 eV is the correction for the cell's size, mostly for the ions' polarisation beyond it. The motion and its forces are only those within the cell. By the forces that set off that motion, the phonons' mean energy is 64 meV. That makes the band 0.49 eV wide at half its height in the cold, and 0.53 eV at 300 K. The classical barrier to capture and the Huang–Rhys factor are too sensitive to the small forces that were left on the initial structure to be given. Any error in HSE06's gap passes into these energies. Stiff modes rule the phonons' mean energy, so a Huang–Rhys factor made from it would be a lower bound. This isn't the light of a transition within Zr's own d or f shells, which wasn't calculated. In our tests in GaN, this method's emission peaks were 0.15 to 0.9 eV too low.", "These further numbers aren't settled. With a calculated band mass of 0.9 free-electron masses, a hydrogen-like model would bind the electron at a charge of +1 by roughly 0.14 eV.", "Whether a charge more negative than +1 is stable isn't known, since that turns on an energy that this method can't give.", "These numbers aren't settled, and are only for information. With the Fermi level at the valence-band top, the formation energy came out at 1.95 eV or less at a charge of +1 and 5.79 eV or less at 0. A bound isn't a run's energy, but that of the next charge with a weakly bound carrier added.", "N₂ and O₂ are taken as no richer than at 1000 K and 1 bar, and all else is at 0 K. With the Fermi level less than 1.68 eV above the valence-band top its energy is below zero, so it would form until it had pushed the Fermi level back.", "The size correction reaches 2.3 eV, so the energy at a charge of +4 is less sure. Each charge's spin was chosen at a k-point that splits degenerate levels, and in PBEsol unless another came close there, so a higher one may be the true one. Only its likeliest places were calculated, so a lower one may have been missed. Only the nearest neighbours are listed, so longer bonds may be left out. HSE06 often makes so wide a gap too narrow, by a few tenths of an eV or, in the widest, by over 2 eV, so levels may lie further from one edge or both than is given, and one just inside the true gap may be missed. The edges' error also passes into the formation energies of charged states, and of those with a shallow or localised carrier."]}, "run_times": {"this_property": ["Our DFT code, r²SCAN single point (16 atoms, 48 k-points): 8 s on 4 vCPUs (AMD EPYC).", "Our DFT code, HSE06 single point with band energies (16 atoms, 24 k-points, bands at 4 k-points): 72 s on 16 vCPUs (AMD EPYC).", "Our DFT code, r²SCAN single point with band energies (16 atoms, 98 k-points, bands at 4 k-points): 15 s on 4 vCPUs (AMD EPYC).", "Our DFT code, r²SCAN DFPT Γ-point phonons, permittivity and Born charges with their ground state (16 atoms, 48 k-points, further k-points of its own for the field's response): 48 s on 16 vCPUs (AMD EPYC).", "pydefect, finite-size charge corrections, 12 runs: 2 to 3 s each on 4 vCPUs (AMD EPYC), summing to 28 s.", "Our DFT code, r²SCAN single point, 4 runs (1 k-point): from 15 s (80 atoms) to 81 s (81 atoms, charged cell) on 4 vCPUs (Intel Xeon), summing to 2.7 min.", "Its runs, timed or not, include those on the perfect crystal, and any on an element, but not those behind its hull of competing phases."]}}